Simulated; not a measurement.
{"formula": "AgAlSe2", "space_group": "P3m1", "property": "surface energy and band edges", "of": {"face": "(1 0 -1 1)", "terminations": ["half a plane of Ag, with Se at 1.89 Å beneath it as cut", "half a plane of Ag, with Se at 0.25 Å beneath it as cut"]}, "method": {"name": "r²SCAN on a slab, with HSE06 for the band edges that are marked so", "program": "dft", "known_error": "We haven't tested such a face's values against measurement."}, "notes": ["The cut leaves half of one plane on each side, and a face that ends in a whole plane can have very different values.", "The cut breaks 6.9 Ag–Se (2.54 to 2.79 Å) and 6.9 Al–Se (2.52 to 2.62 Å) bonds per nm², for the two new faces together.", "The slab's two sides differ, so its energy and stress are their means, and any pair of numbers is in the order of the terminations.", "The slab is bare and stoichiometric. A learned potential (PET-OMat) chose its cut and starting positions, from which r²SCAN relaxed it, with its middle held. A reconstruction may have been missed.", "The remaining notes are on the crystal's structure and ground state.", "r²SCAN puts Cu's and Ag's filled d levels too high, so such a compound's gap is typically 0.6 to 1.1 eV too narrow, and can close."], "caution": "Some of these results are doubtful; see the notes after them.", "values": {"mean_surface_energy_J_per_m2": 0.29, "ionisation_energy_eV": null, "electron_affinity_eV": null, "mean_tensile_surface_stress_averaged_over_directions_N_per_m": 0.6, "outer_atoms_move_out_from_slab_middle_A": [{"Ag": -1.96}, {"Ag": -0.59}]}, "structure": {"cell": {"a": 3.724, "c": 7.131}, "sites": [["Ag", "1a", 0, 0, 0], ["Al", "1b", "1/3", "2/3", 0.4596], ["Se", "1a", 0, 0, 0.6438], ["Se", "1c", "2/3", "1/3", 0.2499]], "relaxed_in": "r²SCAN", "starting_structure": "a calculated one from the Alexandria database", "slab": {"atoms": 56, "thickness_A": 20.6, "surface_cell": {"a": 3.72, "b": 15.65, "gamma": 90.0}}}, "ground_state": {"method": "r²SCAN", "program": "dft", "energy_above_hull_meV_per_atom": 96, "magnetic_order": "none"}, "notes_on_the_results": {"notes": ["Once relaxed, the slab seems to have an electric field inside, which tilts its levels from one face to the other. So its levels are unreliable, and aren't given as values.", "Relaxing moves Ag atoms by up to 2.6 Å, so the values are of a face that has rearranged, and may no longer end as it was cut.", "The slab has a gap of at most 0.2 eV, because its faces have states of their own or charge passes between them. Moments or a larger reconstruction could widen the gap and lower the energy.", "The surface stress isn't converged with thickness: a thinner slab gives 0.9 N/m.", "Another cut of this face, which the learned potential puts about as low or lower, wasn't calculated to the end or failed a check.", "The remaining notes are on the crystal's structure and ground state.", "The crystal lies 96 meV per atom above another structure of this formula, a measured one (COD 1509160) in space group I-42d."]}, "run_times": {"this_property": ["The learned potential PET-OMat, first guess at the structure, which DFT may not use (4 atoms): 8 s on 4 vCPUs (AMD EPYC).", "The learned potential PET-OMat, screening and relaxations of candidate slabs, 4 runs (at most 128 atoms): from 52 s (1 face) to 2.9 min (12 faces) on 16 vCPUs (Intel Xeon), summing to 5.6 min.", "r²SCAN single point, 15 runs: from 15 s (40 atoms, 12 k-points, cell with vacuum) to 4.9 min (80 atoms, 35 k-points, cell with vacuum) on 16 vCPUs, summing to 23 min.", "r²SCAN single point, 12 runs: from 12 s (4 atoms, 162 k-points) to 1.8 min (4 atoms, 2,268 k-points) on 4 vCPUs, summing to 7.6 min.", "r²SCAN relaxation in a fixed cell, 4 runs (cell with vacuum): from 33 s (40 atoms, 9 k-points, 8 steps) to 1.9 min (56 atoms, 12 k-points, 7 steps) on 16 vCPUs, summing to 4.0 min.", "r²SCAN single point with band energies, 2 runs (cell with vacuum): 1.8 min (40 atoms, 12 k-points, bands at 20 k-points) and 2.1 min (56 atoms, 16 k-points, bands at 21 k-points) on 16 vCPUs.", "r²SCAN single point with band energies, 2 runs (4 atoms, bands at 1 k-point): 6 s (108 k-points) and 7 s (196 k-points) on 4 vCPUs (Intel Xeon).", "HSE06 single point with band energies (4 atoms, 196 k-points, bands at 4 k-points): 20 s on 16 vCPUs (Intel Xeon).", "HSE06 single point (40 atoms, 10 k-points, cell with vacuum): 7.1 min on 16 vCPUs (Intel Xeon).", "Together these used 12 vCPU-hours.", "These runs were for 6 cuts of its faces together."]}}